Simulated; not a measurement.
{"material": "amorphous Ca₀.₇Sc₀.₃O₁.₁₅ on 4H-SiC", "family": "amorphous insulators on GaN and silicon carbide", "design": {"channel": "4H-SiC", "host": "Ca", "guest": "Sc", "share": 0.3, "nitrogen": 0}, "what": "one cell of amorphous Ca₀.₇Sc₀.₃O₁.₁₅", "formula": "Ca37Sc16O61", "method": "Quenched from the melt with the learned potential PET-MAD, which also gave the vibrations, and relaxed with its cell in r²SCAN (our DFT code). The gap with vibrations is from one snapshot, so its difference from the gap at rest is noisy. A gap is at Γ. It passes over one filled level for every 20 anions, and up to as many empty ones that are spread over fewer than ten atoms. Our DFT code is version 0.2.0, and VASP is version 6.6.1, in our patched build r10. PET-MAD gives forces in two ways, as the gradient of its energy and by a quicker direct prediction, which needn't agree with it. This cell was quenched with the gradient, and the glasses in the method's own check against measurements with the direct forces. The optical permittivity is from r²SCAN in VASP.", "check_against_measurements": {"summary": "Barriers for holes were compared with 18 photoemission values from three groups, mostly of simple oxides on GaN. A change of insulator within one group's values was 0.63 eV off, against 1.03 eV for predicting no change, but among the metal oxides alone it was hardly better than predicting no change. Barriers for electrons failed the same check (1.6 eV off, no better than no change), and oxynitrides, the interface's own dipole and the other properties are unchecked.", "properties": {"barrier for holes": {"bar": "missed, with an error in a change of 0.63 eV, where 0.5 was allowed and predicting no change gives 1.03", "least_change_taken_as_resolved": "0.65 eV"}}, "failed": {"barrier for electrons": "an error in a change of 1.63 eV, against a bar of 0.50 and 1.60 for predicting no change"}}, "known_limit": "Against 12 measured cases on GaN and SiC, ten of this method's conduction edges were within about 0.8 eV, as often high as low. MgO's was about 3 eV too low, and that of an oxide of Al and Ti 1.5 eV too high. So a change in the barrier for electrons between insulators was no better than predicting none.", "caveats": ["By our own rule, a cell is partly crystallised if its cations' strongest Bragg peak is over half a perfect crystal's. Glassy ones have 0.15 to 0.4 of it, and some lie between.", "The hybrid's gaps of these glasses can miss those of real films by about 2 eV either way. Silica's is 9.9 eV against a measured 8.9 (Afanas'ev and Stesmans, 2000), and MgO's barriers on GaN are 2.3 eV for holes and 0.1 for electrons, against a measured 1.2 and 2.8 (Supardan and colleagues, 2019)."], "quench_ps": 14.1, "partly_crystallised": false, "density_g_cm3": 3.109, "optical_permittivity_zz": 3.475, "gap_ev": {"r2scan": 3.821, "hse06": 4.785, "dielectric_dependent_pbe0": 5.852, "dielectric_dependent_pbe0_with_vibrations": 5.524}, "cations": {"Ca": {"anions_around": 5.432, "median_bond_angstrom": 2.368}, "Sc": {"anions_around": 5.0, "median_bond_angstrom": 2.081}}, "largest_force_left_ev_angstrom": 0.037, "structure_from_learned_potential": {"lattice_angstrom": [[11.945, 0.0, 0.0], [0.0, 11.945, 0.0], [0.0, 0.0, 11.945]], "sites_fractional": [["Ca", 0.5895, 0.3271, 0.8723], ["O", 0.8933, 0.2808, 0.3666], ["O", 0.3471, 0.3862, 0.17], ["Sc", 0.5843, 0.5958, 0.4136], ["O", 0.3539, 0.121, 0.1023], ["O", 0.5412, 0.8826, 0.5652], ["Ca", 0.1902, 0.4981, 0.2029], ["Ca", 0.4612, 0.5364, 0.1046], ["O", 0.9427, 0.3291, 0.871], ["Ca", 0.3017, 0.9618, 0.2216], ["O", 0.0268, 0.8973, 0.7228], ["O", 0.6995, 0.9792, 0.2189], ["Ca", 0.5438, 0.1697, 0.4585], ["Sc", 0.9474, 0.5758, 0.1664], ["Sc", 0.682, 0.9064, 0.073], ["O", 0.5567, 0.992, 0.0124], ["O", 0.2983, 0.8303, 0.3744], ["Sc", 0.9698, 0.9032, 0.5561], ["Sc", 0.0484, 0.0269, 0.2932], ["O", 0.5771, 0.5978, 0.5898], ["Ca", 0.4099, 0.2279, 0.6943], ["Ca", 0.7374, 0.3911, 0.3011], ["O", 0.5748, 0.7175, 0.8028], ["O", 0.0217, 0.4303, 0.1006], ["Ca", 0.0261, 0.4215, 0.4261], ["Ca", 0.2538, 0.5328, 0.8242], ["O", 0.0691, 0.3101, 0.5722], ["O", 0.9679, 0.089, 0.8702], ["O", 0.3227, 0.891, 0.0436], ["O", 0.1233, 0.3345, 0.3034], ["O", 0.7773, 0.0324, 0.7423], ["O", 0.413, 0.5423, 0.416], ["Sc", 0.4681, 0.8726, 0.4092], ["O", 0.2002, 0.0855, 0.3426], ["Ca", 0.2135, 0.9547, 0.4997], ["Ca", 0.8149, 0.4115, 0.9882], ["O", 0.8224, 0.5881, 0.062], ["O", 0.8585, 0.5685, 0.615], ["O", 0.1086, 0.5687, 0.7127], ["Ca", 0.8845, 0.6444, 0.4427], ["Ca", 0.7129, 0.4356, 0.6303], ["O", 0.8321, 0.7725, 0.7997], ["Ca", 0.2114, 0.8518, 0.809], ["O", 0.599, 0.235, 0.2889], ["O", 0.207, 0.364, 0.8931], ["O", 0.0495, 0.0548, 0.5498], ["Ca", 0.4709, 0.7972, 0.9442], ["Ca", 0.6057, 0.0636, 0.8425], ["O", 0.5458, 0.0929, 0.6489], ["O", 0.5313, 0.3724, 0.6945], ["Ca", 0.1141, 0.0247, 0.0084], ["Ca", 0.7879, 0.8723, 0.3569], ["Ca", 0.7277, 0.6658, 0.9132], ["Ca", 0.3533, 0.3031, 0.9921], ["O", 0.1796, 0.6008, 0.3727], ["Ca", 0.2112, 0.2236, 0.4849], ["O", 0.8209, 0.2928, 0.1398], ["O", 0.4594, 0.0189, 0.3396], ["Ca", 0.9633, 0.817, 0.0865], ["Ca", 0.2029, 0.6375, 0.5637], ["Ca", 0.4726, 0.3797, 0.3182], ["O", 0.9, 0.5087, 0.3122], ["Ca", 0.1135, 0.0901, 0.728], ["O", 0.8911, 0.7366, 0.2451], ["O", 0.8309, 0.9329, 0.9959], ["Sc", 0.9763, 0.2861, 0.2125], ["O", 0.7284, 0.2051, 0.9106], ["O", 0.7165, 0.6963, 0.402], ["O", 0.625, 0.7511, 0.058], ["O", 0.9373, 0.1087, 0.2086], ["O", 0.5017, 0.7342, 0.3335], ["O", 0.833, 0.2889, 0.6636], ["O", 0.3037, 0.8425, 0.6297], ["O", 0.73, 0.0866, 0.472], ["O", 0.0877, 0.6671, 0.1367], ["Sc", 0.8485, 0.1977, 0.7988], ["Ca", 0.5316, 0.096, 0.1815], ["O", 0.3945, 0.301, 0.4989], ["Sc", 0.4567, 0.4542, 0.5617], ["Ca", 0.4523, 0.7262, 0.6596], ["Sc", 0.4159, 0.9756, 0.6615], ["O", 0.9712, 0.9157, 0.3839], ["O", 0.0944, 0.8368, 0.9574], ["Sc", 0.2193, 0.7516, 0.0465], ["Sc", 0.8908, 0.9278, 0.8272], ["O", 0.8037, 0.8696, 0.5577], ["O", 0.6153, 0.4244, 0.4577], ["O", 0.2937, 0.089, 0.6147], ["O", 0.4398, 0.9384, 0.8176], ["O", 0.0961, 0.208, 0.0852], ["O", 0.597, 0.5171, 0.2424], ["Sc", 0.073, 0.3292, 0.9742], ["Ca", 0.7084, 0.6631, 0.2031], ["Ca", 0.8552, 0.1265, 0.0386], ["O", 0.3196, 0.6487, 0.1631], ["O", 0.2974, 0.7, 0.9066], ["Sc", 0.6895, 0.995, 0.5977], ["O", 0.6998, 0.4824, 0.8491], ["Ca", 0.7146, 0.7194, 0.6459], ["O", 0.1115, 0.9171, 0.1858], ["Ca", 0.0825, 0.7626, 0.3179], ["Ca", 0.9774, 0.6946, 0.7088], ["Ca", 0.7694, 0.1442, 0.2945], ["Ca", 0.9139, 0.1923, 0.5266], ["O", 0.3594, 0.5556, 0.6659], ["O", 0.0415, 0.7508, 0.5257], ["O", 0.4555, 0.1834, 0.8782], ["O", 0.2302, 0.0418, 0.8672], ["Ca", 0.2419, 0.2261, 0.2118], ["Sc", 0.3766, 0.037, 0.9526], ["O", 0.4569, 0.4495, 0.9417], ["Ca", 0.5253, 0.5391, 0.7931], ["Ca", 0.9863, 0.4192, 0.7019], ["Sc", 0.3399, 0.6672, 0.3264]]}, "structure_after_r2scan": {"lattice_angstrom": [[11.868, -0.159, -0.186], [-0.159, 11.982, 0.041], [-0.186, 0.041, 11.942]], "sites_fractional": [["Ca", 0.5923, 0.3271, 0.8735], ["O", 0.8902, 0.2864, 0.3696], ["O", 0.3426, 0.3835, 0.1664], ["Sc", 0.5833, 0.5941, 0.4111], ["O", 0.3509, 0.1195, 0.1016], ["O", 0.5408, 0.8829, 0.5678], ["Ca", 0.1909, 0.4928, 0.2053], ["Ca", 0.4569, 0.5358, 0.1043], ["O", 0.9431, 0.3328, 0.8732], ["Ca", 0.2974, 0.9616, 0.2204], ["O", 0.0285, 0.9054, 0.7219], ["O", 0.7, 0.9784, 0.2199], ["Ca", 0.5457, 0.175, 0.4614], ["Sc", 0.951, 0.5763, 0.1694], ["Sc", 0.6869, 0.9089, 0.0727], ["O", 0.5579, 0.9907, 0.0115], ["O", 0.2885, 0.8283, 0.3698], ["Sc", 0.9682, 0.9078, 0.5553], ["Sc", 0.0461, 0.027, 0.2894], ["O", 0.5774, 0.5969, 0.5874], ["Ca", 0.4106, 0.2235, 0.6921], ["Ca", 0.7353, 0.3911, 0.3032], ["O", 0.5741, 0.7165, 0.8046], ["O", 0.0232, 0.4306, 0.1048], ["Ca", 0.0375, 0.4265, 0.4283], ["Ca", 0.2567, 0.5305, 0.8206], ["O", 0.0712, 0.3136, 0.5762], ["O", 0.9721, 0.0928, 0.8676], ["O", 0.3236, 0.8884, 0.0442], ["O", 0.1263, 0.3298, 0.3087], ["O", 0.7762, 0.0324, 0.7434], ["O", 0.4095, 0.5349, 0.4092], ["Sc", 0.4583, 0.872, 0.4146], ["O", 0.2007, 0.0826, 0.3412], ["Ca", 0.2062, 0.9519, 0.4981], ["Ca", 0.8191, 0.4135, 0.9872], ["O", 0.8257, 0.5887, 0.0607], ["O", 0.8585, 0.5734, 0.6173], ["O", 0.1095, 0.5733, 0.713], ["Ca", 0.8895, 0.643, 0.4434], ["Ca", 0.7122, 0.4367, 0.633], ["O", 0.8348, 0.7742, 0.8], ["Ca", 0.2172, 0.8553, 0.8091], ["O", 0.5959, 0.2346, 0.2885], ["O", 0.2072, 0.3659, 0.899], ["O", 0.0482, 0.0614, 0.5453], ["Ca", 0.4726, 0.7969, 0.9439], ["Ca", 0.6073, 0.0645, 0.8427], ["O", 0.5456, 0.0923, 0.6498], ["O", 0.5296, 0.3718, 0.695], ["Ca", 0.115, 0.0236, 0.0032], ["Ca", 0.7883, 0.8677, 0.3542], ["Ca", 0.7291, 0.6676, 0.9125], ["Ca", 0.3563, 0.3002, 0.9912], ["O", 0.1723, 0.5986, 0.376], ["Ca", 0.2046, 0.2197, 0.4833], ["O", 0.8171, 0.2964, 0.1397], ["O", 0.459, 0.0155, 0.3402], ["Ca", 0.9648, 0.8111, 0.0788], ["Ca", 0.202, 0.6486, 0.5666], ["Ca", 0.4696, 0.3767, 0.3167], ["O", 0.9035, 0.5082, 0.3136], ["Ca", 0.114, 0.0922, 0.7262], ["O", 0.8953, 0.7354, 0.2429], ["O", 0.8357, 0.9375, 0.996], ["Sc", 0.971, 0.2896, 0.2194], ["O", 0.7314, 0.2053, 0.9095], ["O", 0.72, 0.6914, 0.3962], ["O", 0.6313, 0.7526, 0.058], ["O", 0.9304, 0.1157, 0.2194], ["O", 0.4954, 0.7341, 0.3463], ["O", 0.8331, 0.2923, 0.6641], ["O", 0.3049, 0.8361, 0.6216], ["O", 0.7289, 0.0937, 0.4765], ["O", 0.0901, 0.6695, 0.1366], ["Sc", 0.8496, 0.1988, 0.7986], ["Ca", 0.5313, 0.0905, 0.1836], ["O", 0.3917, 0.2966, 0.4986], ["Sc", 0.4532, 0.4519, 0.5591], ["Ca", 0.4564, 0.7239, 0.6566], ["Sc", 0.416, 0.9725, 0.6599], ["O", 0.9752, 0.9136, 0.383], ["O", 0.0953, 0.8324, 0.9511], ["Sc", 0.2211, 0.7477, 0.0431], ["Sc", 0.8926, 0.9317, 0.8262], ["O", 0.8014, 0.8728, 0.5546], ["O", 0.6116, 0.4214, 0.4588], ["O", 0.2922, 0.0821, 0.6151], ["O", 0.4333, 0.9354, 0.8173], ["O", 0.085, 0.2029, 0.0855], ["O", 0.5945, 0.5172, 0.2432], ["Sc", 0.0733, 0.3304, 0.9789], ["Ca", 0.7142, 0.6578, 0.1997], ["Ca", 0.8643, 0.1309, 0.0408], ["O", 0.3187, 0.6445, 0.1644], ["O", 0.2987, 0.697, 0.9063], ["Sc", 0.6876, 0.995, 0.5972], ["O", 0.7037, 0.4846, 0.8457], ["Ca", 0.7198, 0.7182, 0.6437], ["O", 0.1041, 0.9221, 0.1786], ["Ca", 0.0844, 0.7656, 0.3155], ["Ca", 0.9814, 0.7, 0.7132], ["Ca", 0.7655, 0.1447, 0.2983], ["Ca", 0.9114, 0.1976, 0.5283], ["O", 0.3596, 0.5539, 0.6624], ["O", 0.0422, 0.7569, 0.5308], ["O", 0.4578, 0.1819, 0.8789], ["O", 0.2314, 0.0423, 0.8667], ["Ca", 0.2377, 0.2231, 0.2098], ["Sc", 0.379, 0.0363, 0.953], ["O", 0.463, 0.4473, 0.9432], ["Ca", 0.5259, 0.5367, 0.7924], ["Ca", 0.987, 0.4216, 0.7031], ["Sc", 0.3351, 0.664, 0.3282]]}, "run_times": ["r²SCAN and HSE06 on the channel's crystal in our DFT code (8 atoms): 8 s on 16 vCPUs (Intel Xeon).", "melt and quench of the insulator on the channel with PET-MAD, 10 runs (281 atoms): 759 to 2,661 s each on 16 vCPUs (AMD EPYC, Intel Xeon).", "r²SCAN relaxation of the stack in our DFT code, 10 runs (377 atoms): 207 to 1,723 s each on 16 vCPUs (AMD EPYC, Intel Xeon).", "melt, quench and vibrations of the glass with PET-MAD, on its energy's gradient, 6 runs (114 atoms): 3,445 to 3,578 s each on 4 vCPUs (AMD EPYC).", "r²SCAN relaxation of the glass in our DFT code, 6 runs (114 atoms): 87 to 284 s each on 16 vCPUs (AMD EPYC).", "levels of the glass in our DFT code, once with HSE06 and twice with dielectric-dependent PBE0, 6 runs (114 atoms): 298 to 700 s each on 16 vCPUs (AMD EPYC, Intel Xeon)."]}